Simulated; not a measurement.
{"formula": "LiNb3O8", "space_group": "P2_1/c", "property": "relaxed structure and ground state", "method": {"name": "PBEsol", "program": "dft", "in_general": "The crystal is relaxed with density functional theory in a plane-wave PAW code, using PBEsol, a GGA functional, with spin. DFT starts from a learned potential's guess (PET-MAD or PET-OMat) where that lies near the starting structure, and from the starting structure too where the guess goes far. A few collinear magnetic orders are tried wherever a moment survives, and the relaxation keeps the starting symmetry unless such an order lowers it. All this is at 0 K, for perfectly ordered crystals, without zero-point energy, spin–orbit coupling, a Hubbard U or long-range dispersion forces."}, "structure": {"cell": {"a": 7.47, "b": 5.016, "c": 15.286, "beta": 107.39}, "sites": [["Li", "4e", 0.2406, 0.2427, 0.0798], ["Nb", "4e", 0.0172, 0.7417, 0.1645], ["Nb", "4e", 0.2511, 0.7454, 0.4249], ["Nb", "4e", 0.4924, 0.2347, 0.3316], ["O", "4e", 0.0009, 0.0643, 0.0989], ["O", "4e", 0.085, 0.5843, 0.784], ["O", "4e", 0.1486, 0.0683, 0.4511], ["O", "4e", 0.2365, 0.599, 0.155], ["O", "4e", 0.278, 0.0817, 0.8452], ["O", "4e", 0.3532, 0.6045, 0.5396], ["O", "4e", 0.415, 0.0688, 0.2173], ["O", "4e", 0.4609, 0.5783, 0.899]], "relaxed_in": "PBEsol", "starting_structure": "a measured one from the Crystallography Open Database", "before_relaxation": {"space_group": "P2_1/c", "cell": {"a": 7.457, "b": 5.033, "c": 15.262, "beta": 107.34}, "sites": [["Li", "4e", 0.2403, 0.2327, 0.0799], ["Nb", "4e", 0.0167, 0.7424, 0.1646], ["Nb", "4e", 0.2508, 0.7451, 0.4249], ["Nb", "4e", 0.4917, 0.2304, 0.3315], ["O", "4e", 0.0005, 0.0598, 0.0989], ["O", "4e", 0.0852, 0.5886, 0.7843], ["O", "4e", 0.1472, 0.0613, 0.4515], ["O", "4e", 0.2354, 0.6, 0.1558], ["O", "4e", 0.2775, 0.0855, 0.8449], ["O", "4e", 0.3551, 0.6077, 0.5389], ["O", "4e", 0.4154, 0.0674, 0.2183], ["O", "4e", 0.4625, 0.5796, 0.8994]]}}, "values": {"volume_Å3_per_atom": 11.39, "density_g_per_cm3": 5.03, "formation_energy_eV_per_atom": -2.683, "band_gap_eV": 3.15, "least_direct_gap_eV": 3.21, "magnetic_order": "none"}, "measured": ["Measured at an unlisted temperature: a = 7.457 Å, b = 5.033 Å, c = 15.262 Å and β = 107.34° (Acta Chemica Scandinavica, 1971; COD 9015591). The relaxed volume is the same. In the measured cell, the relaxed fractional coordinates put every atom within 0.05 Å of its measured place."], "notes_on_the_results": {"notes": ["Relaxed LiNb₃O₈: space group P2_1/c, 48 atoms in the primitive cell, 11.39 Å³ per atom, 5.03 g/cm³", "Neighbours: Li has 6 O at 2.10 to 2.33 Å [LiO₆ octahedron, uneven bonds, angles 76 to 106°]. Nb1 has 6 O (5 at 1.83 to 2.06 and 1 at 2.34 Å) [NbO₆ octahedron, uneven bonds, angles 74 to 105°]. Nb2 and Nb3 have 6 O at 1.83 to 2.30 Å [NbO₆ octahedron, uneven bonds, angles 75 to 106°]. O1, O3, O7 and O8 have 2 Nb at 1.86 to 2.04 Å and 1 Li at 2.10 to 2.33 Å. O2 and O5 have 3 Nb at 1.91 to 2.34 Å. O4 and O6 have 2 Nb (1 at 1.83 and 1 at 2.09 to 2.12 Å) and 1 Li at 2.10 to 2.13 Å. The shortest Li–Nb distance is 3.21 Å and Nb–Nb 3.23 Å.", "Formation energy: −2.683 eV per atom, from bcc Li (space group Im-3m), bcc Nb (space group Im-3m) and O₂ molecules.", "Magnetism: no moments survive from a start with parallel spins.", "Band gap (PBEsol): 3.15 eV, indirect, from the zone-boundary point k = (0.5, 0, 0) to a point near k = (0, 0.27, 0). The least direct gap is 3.21 eV, at a point near k = (0.01, 0.35, 0.01). Here k is in the reciprocal axes of the conventional cell."]}, "run_times": {"this_calculation": ["The learned potential PET-MAD, first guess at the structure, which DFT may not use (48 atoms): 13 s on 4 vCPUs (Intel Xeon).", "PBEsol single point, 2 runs (48 atoms): 12 s (18 k-points, spin-polarised) and 16 s (80 k-points) on 16 vCPUs (AMD EPYC).", "PBEsol relaxation (48 atoms, 18 k-points, 8 steps): 25 s on 16 vCPUs (Intel Xeon).", "PBEsol single point with band energies, 3 runs (48 atoms, 18 k-points): from 11 s (bands at 15 k-points) to 46 s (bands at 56 k-points) on 16 vCPUs (AMD EPYC), summing to 69 s.", "Together these used 33 vCPU-minutes."]}}